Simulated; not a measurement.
{"formula": "SrMnTaO5", "space_group": "C2/c", "property": "phonon spectrum", "method": {"name": "harmonic phonons by finite displacements in r²SCAN+U", "program": "Our DFT code for the forces and phonopy 4.13 for the interpolation, with our own scripts for the force constants and sums", "known_error": "In our tests of r²SCAN, 11 of 136 crystals with a measured structure had an imaginary mode, and in 7 crystals whose lowest mode was at 20i to 73i cm⁻¹, VASP's lay within 9 cm⁻¹ of it."}, "notes": ["The force constants are from frozen waves at 6 distinct wavevectors, on a superlattice that is at least 11 Å across.", "The LO–TO splitting is from Born charges and ε∞ found by perturbation theory in our DFT code with PBEsol+U, on the crystal as relaxed in PBEsol+U, with a U of 3.9 eV on Mn, so the longitudinal modes and the highest frequency are less sure than the rest.", "The zone's boundary is listed only where a wave doubles the cell.", "The dispersion's lines are in the reciprocal axes of the conventional cell, and run from Γ up to the wave that doubles the primitive cell. A point with * is interpolated, which is least sure for the lowest branches, and can make a real mode imaginary. At ζ = 0 the longitudinal modes have their shift for that direction. A mode with * that lies below the lowest calculated one may be the interpolation's own error.", "A negative frequency is an imaginary one.", "Wavevectors q are in the reciprocal axes of the conventional cell. After ≡ comes the shortest equivalent one.", "The values leave out spin–orbit coupling.", "The remaining notes are on the crystal's structure and ground state.", "In our tests on oxides, the gap in r²SCAN with a U missed measured ones by 0.5 eV on average, and was about as often too wide as too narrow.", "r²SCAN+U can choose the wrong magnetic order, or give one to a crystal that really has none."], "caution": "Some of these results are doubtful; see the notes after them.", "structure": {"cell": {"a": 6.428, "b": 9.524, "c": 7.488, "beta": 110.08}, "sites": [["Sr", "4e", 0, 0.3253, 0.25], ["Mn", "4e", 0, 0.6728, 0.25], ["Ta", "4a", 0, 0, 0], ["O", "4e", 0, 0.0629, 0.25], ["O", "8f", 0.0693, 0.1986, 0.5877], ["O", "8f", 0.1791, 0.4575, 0.9243]], "relaxed_in": "r²SCAN+U (U = 1.7 eV on Mn)", "starting_structure": "a calculated one from the Alexandria database"}, "values": {"has_imaginary_modes": true, "most_imaginary_frequency_cm-1": -25, "most_imaginary_at": "q = (1, 0, 0) ≡ (0, 1, 0)", "highest_frequency_cm-1": 890, "optical_frequencies_at_gamma_cm-1": [46, 56, 91, 97, 110, 114, 127, 139, 148, 161, 183, 184, 213, 213, 218, 234, 249, 256, 265, 268, 281, 309, 324, 346, 360, 363, 381, 388, 390, 400, 401, 431, 460, 482, 487, 498, 503, 509, 564, 579, 606, 618, 709, 782, 890], "frequencies_at_zone_boundary_cm-1": {"q = (1, 0, 0) ≡ (0, 1, 0)": [-25, 40, 63, 81, 106, 107, 117, 117, 119, 134, 136, 157, 173, 187, 189, 203, 212, 231, 251, 257, 258, 262, 274, 317, 321, 338, 340, 346, 347, 361, 387, 393, 395, 422, 439, 454, 472, 488, 498, 505, 554, 561, 609, 625, 703, 720, 790, 882], "q = (1/2, 1/2, 0)": [25, 64, 75, 76, 88, 95, 118, 121, 141, 142, 150, 165, 171, 180, 187, 194, 207, 212, 231, 245, 264, 265, 288, 294, 310, 319, 338, 350, 354, 386, 388, 408, 425, 427, 448, 451, 469, 488, 494, 503, 532, 569, 605, 608, 703, 721, 785, 887], "q = (0, 0, 1/2)": [49, 49, 67, 67, 88, 88, 106, 106, 141, 141, 158, 158, 182, 182, 191, 191, 206, 206, 249, 249, 259, 259, 291, 291, 324, 324, 350, 350, 375, 375, 388, 388, 414, 414, 436, 436, 488, 488, 495, 495, 572, 572, 616, 616, 726, 726, 854, 854], "q = (1, 0, 1/2) ≡ (0, 1, 1/2)": [50, 50, 89, 89, 105, 105, 124, 124, 132, 132, 151, 151, 179, 179, 192, 192, 213, 213, 259, 259, 269, 269, 295, 295, 320, 320, 350, 350, 367, 367, 386, 386, 415, 415, 426, 426, 484, 484, 519, 519, 532, 532, 621, 621, 712, 712, 842, 842], "q = (1/2, 1/2, 1/2)": [54, 65, 70, 79, 94, 103, 119, 130, 142, 142, 149, 164, 172, 182, 191, 208, 209, 219, 222, 260, 264, 273, 285, 299, 310, 338, 347, 351, 354, 357, 391, 398, 426, 431, 439, 445, 472, 495, 499, 516, 547, 569, 600, 615, 707, 716, 840, 847]}, "dispersion_cm-1": {"(ζ, 0, 0)": {"ζ = 0": [0, 0, 0, 56, 65, 91, 97, 110, 127, 133, 139, 151, 161, 183, 184, 213, 213, 218, 236, 256, 265, 268, 278, 309, 324, 346, 352, 360, 363, 381, 388, 400, 401, 419, 431, 460, 482, 487, 498, 504, 564, 579, 597, 618, 679, 709, 782, 890], "ζ = 1/2*": [42, 55, 73, 73, 87, 105, 108, 121, 145, 149, 151, 167, 171, 182, 183, 195, 214, 225, 227, 238, 252, 274, 301, 302, 309, 327, 330, 362, 369, 377, 390, 394, 407, 429, 449, 457, 477, 482, 500, 503, 528, 557, 607, 607, 712, 713, 782, 886], "ζ = 1": [-25, 40, 63, 81, 106, 107, 117, 117, 119, 134, 136, 157, 173, 187, 189, 203, 212, 231, 251, 257, 258, 262, 274, 317, 321, 338, 340, 346, 347, 361, 387, 393, 395, 422, 439, 454, 472, 488, 498, 505, 554, 561, 609, 625, 703, 720, 790, 882]}, "(0, ζ, 0)": {"ζ = 0": [0, 0, 0, 46, 56, 91, 97, 112, 114, 127, 139, 148, 161, 183, 186, 213, 213, 221, 234, 249, 256, 268, 281, 290, 309, 346, 346, 363, 381, 383, 388, 390, 400, 426, 450, 460, 482, 487, 503, 509, 564, 579, 606, 618, 667, 740, 782, 890], "ζ = 1/2*": [-32, 41, 45, 65, 101, 108, 108, 116, 120, 132, 136, 143, 162, 176, 191, 200, 210, 218, 249, 258, 261, 269, 279, 301, 318, 321, 353, 353, 368, 370, 389, 394, 404, 412, 445, 472, 478, 487, 496, 505, 555, 570, 608, 622, 675, 732, 794, 887], "ζ = 7/12*": [-33, 43, 51, 67, 103, 109, 114, 119, 124, 135, 136, 143, 158, 178, 192, 200, 211, 216, 252, 259, 261, 267, 279, 305, 320, 321, 349, 349, 368, 368, 390, 393, 399, 414, 444, 469, 476, 490, 493, 505, 554, 568, 608, 623, 679, 730, 795, 885], "ζ = 1": [-25, 40, 63, 81, 106, 107, 117, 117, 119, 134, 136, 157, 173, 187, 189, 203, 212, 231, 251, 257, 258, 262, 274, 317, 321, 338, 340, 346, 347, 361, 387, 393, 395, 422, 439, 454, 472, 488, 498, 505, 554, 561, 609, 625, 703, 720, 790, 882]}, "(0, 0, ζ)": {"ζ = 0": [0, 0, 0, 47, 56, 91, 100, 110, 124, 127, 139, 154, 161, 184, 189, 213, 213, 218, 238, 256, 265, 268, 272, 309, 321, 324, 346, 360, 365, 381, 388, 400, 401, 405, 431, 460, 482, 487, 498, 509, 564, 579, 604, 618, 709, 749, 782, 890], "ζ = 1/4*": [26, 37, 58, 63, 72, 90, 95, 107, 131, 142, 146, 158, 161, 185, 189, 208, 210, 211, 243, 255, 258, 264, 283, 301, 323, 326, 342, 359, 371, 378, 385, 396, 408, 409, 426, 455, 485, 487, 496, 503, 567, 576, 609, 619, 715, 738, 810, 882], "ζ = 1/2": [49, 49, 67, 67, 88, 88, 106, 106, 141, 141, 158, 158, 182, 182, 191, 191, 206, 206, 249, 249, 259, 259, 291, 291, 324, 324, 350, 350, 375, 375, 388, 388, 414, 414, 436, 436, 488, 488, 495, 495, 572, 572, 616, 616, 726, 726, 854, 854]}}, "density_of_states": {"bin_width_cm-1": 50, "percent_of_modes": [2, 9, 11, 10, 7, 9, 8, 10, 7, 7, 4, 3, 4, 0, 4, 1, 1, 2], "percent_imaginary": 0.2}, "mean_frequency_cm-1": null, "zero_point_energy_meV_per_atom": null, "vibrational_entropy_J_per_K_mol_atoms": null, "isochoric_heat_capacity_J_per_K_mol_atoms": null}, "ground_state": {"method": "r²SCAN+U", "program": "our DFT code", "energy_above_hull_meV_per_atom": 100, "magnetic_order": "antiferromagnetic"}, "notes_on_the_results": {"notes": ["There are imaginary modes at 1 of the 6 wavevectors that were calculated. The lowest calculated mode is 25i cm⁻¹ at the zone-boundary point q = (1, 0, 0) ≡ (0, 1, 0). It has 67% of its kinetic energy on Sr, 17% on Mn and 16% on O. Sr moves furthest. So the crystal would probably distort at 0 K, unless zero-point motion prevents it. Heat can make such a structure stable, which harmonic phonons can't show.", "The optical frequencies at Γ are without the shift of the longitudinal modes, which takes none above the highest.", "The sums over the modes don't count as values, since they need every mode to be real. With every imaginary mode, which is 0.2% of all, taken as a real one of the same size, the sums over the zone give a mean frequency of 334 cm⁻¹, a zero-point energy of 62.1 meV per atom, and at 298 K an entropy of 21.9 and a heat capacity of 19.6 J/(K·mol of atoms). The lowest gap in the spectrum runs from 579 to 587 cm⁻¹.", "The forces are those of its calculated antiferromagnetic order at 0 K."]}, "run_times": {"this_property": ["Our DFT code, r²SCAN+U single point, 122 runs (spin-polarised): from 21 s (16 atoms, 128 k-points) to 75 s (32 atoms, 64 k-points) on 16 vCPUs, summing to 97 min.", "Our DFT code, PBEsol+U single point, 4 runs (16 atoms, spin-polarised): from 10 s (24 k-points, light settings) to 23 s (45 k-points) on 4 vCPUs (AMD EPYC), summing to 67 s.", "Our DFT code, PBEsol+U single point (16 atoms, 192 k-points, spin-polarised): 17 s on 16 vCPUs (AMD EPYC).", "Our DFT code, PBEsol+U search for the lowest filling of the orbitals, 2 runs (16 atoms, 12 k-points, spin-polarised, light settings): 9 to 12 s each on 4 vCPUs (AMD EPYC).", "Our DFT code, PBEsol+U relaxation (16 atoms, 45 k-points, spin-polarised, 6 steps): 13 s on 16 vCPUs (AMD EPYC).", "Our DFT code, PBEsol+U single point with band energies, 3 runs (16 atoms, 192 k-points, spin-polarised): from 13 s (bands at 10 k-points) to 29 s (bands at 118 k-points) on 16 vCPUs (AMD EPYC), summing to 62 s.", "Our DFT code, PBEsol+U DFPT permittivity and Born charges with their ground state (16 atoms, 120 k-points, further k-points of its own for the field's response, spin-polarised): 63 s on 16 vCPUs (AMD EPYC).", "phonopy, phonon spectrum and thermal properties from given force constants (16 atoms): 13 s on 4 vCPUs (Intel Xeon).", "phonopy, phonon density of states from given force constants (16 atoms): 5 s on 4 vCPUs (Intel Xeon).", "phonopy, phonon dispersion from given force constants (16 atoms): 2 s on 4 vCPUs (Intel Xeon).", "Together these used 27 vCPU-hours."]}}